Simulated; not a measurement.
{"formula": "SnMoF6", "space_group": "C2/m", "property": "Raman spectrum", "method": {"name": "harmonic modes at Γ, from force constants by displacements in r²SCAN+U", "program": "The DFT code, with our own scripts for the modes and their symmetries", "known_error": "In our tests on 11 magnets with a gap, ten of them with a U, half of 62 measured Raman lines were met within 1.2%, and nine in ten within 3.8%."}, "notes": ["Only a few kinds of bond are examined in naming a mode's motion, so it may also stretch others.", "Scattering by magnons is left out.", "A negative frequency is an imaginary one.", "Wavevectors q are in the reciprocal axes of the conventional cell.", "The values leave out spin–orbit coupling.", "The remaining notes are on the crystal's structure and ground state.", "The gap in r²SCAN+U may be too narrow, but a U on Mo or W can also open a gap in a crystal that is really a metal.", "r²SCAN+U can choose the wrong magnetic order, or give one to a crystal that really has none.", "With a U, an order of the d orbitals can distort a crystal far more than it really does."], "caution": "Some of these results are doubtful; see the notes after them.", "values": {"lines_allowed_by_symmetry": 9, "strongest_line_cm-1": null, "strongest_line_percent_of_area": null, "strongest_line_efficiency_1e-9_per_cm_per_sr": null, "total_efficiency_1e-9_per_cm_per_sr": null, "lines": [{"frequency_cm-1": -28, "symmetry": "Bg", "kinetic_energy_and_motion": "F 100%; turns MoF₆ groups"}, {"frequency_cm-1": 77, "symmetry": "Bg", "kinetic_energy_and_motion": "F 100%; turns MoF₆ groups"}, {"frequency_cm-1": 133, "symmetry": "Ag", "kinetic_energy_and_motion": "F 100%; turns MoF₆ groups"}, {"frequency_cm-1": 180, "symmetry": "Bg", "kinetic_energy_and_motion": "F 100%; bends MoF₆ groups"}, {"frequency_cm-1": 197, "symmetry": "Ag", "kinetic_energy_and_motion": "F 100%; bends MoF₆ groups"}, {"frequency_cm-1": 232, "symmetry": "Ag", "kinetic_energy_and_motion": "F 100%; bends MoF₆ groups"}, {"frequency_cm-1": 477, "symmetry": "Ag", "kinetic_energy_and_motion": "F 100%; stretches Mo–F antisymmetrically"}, {"frequency_cm-1": 485, "symmetry": "Bg", "kinetic_energy_and_motion": "F 100%; stretches Mo–F antisymmetrically"}, {"frequency_cm-1": 605, "symmetry": "Ag", "kinetic_energy_and_motion": "F 100%; stretches Mo–F symmetrically"}], "optical_modes_by_where_symmetry_allows_them": {"Raman": "5Ag + 4Bg", "infrared": "5Au + 7Bu"}}, "structure": {"cell": {"a": 10.063, "b": 6.146, "c": 5.895, "beta": 124.87}, "sites": [["Sn", "2a", 0, 0, 0], ["Mo", "2d", 0, 0.5, 0.5], ["F", "4i", 0.2717, 0, 0.1553], ["F", "8j", 0.0593, 0.2761, 0.3397]], "relaxed_in": "r²SCAN+U (U = 2.7 eV on Mo)", "starting_structure": "a calculated one, made by putting other elements into a structure from the Materials Project or the Crystallography Open Database and relaxing it with the learned potential PET-OMat"}, "ground_state": {"method": "r²SCAN+U", "program": "dft", "energy_above_hull_meV_per_atom": 144, "magnetic_order": "ferromagnetic", "kind_of_order_is_decided_in_this_method": false}, "notes_on_the_results": {"notes": ["The lines' areas aren't calculated. The DFT code gives a magnet's only in a GGA, and in PBEsol without a U this one has no gap, or almost none.", "The lowest frequency is too near zero to tell whether the crystal would distort, since for such a vibration a real one under 29 cm⁻¹ can't be told from an imaginary one.", "Its harmonic spectrum, by frozen waves, has a mode of 83i cm⁻¹ at q = (1/2, 1/2, 1/2), so the crystal may distort at 0 K, and all of this is for the undistorted structure.", "The remaining notes are on the crystal's structure and ground state.", "The crystal's relaxation moved far from the starting structure.", "The crystal's relaxation began in space group Fm-3m with 8 atoms in the primitive cell, and didn't keep that symmetry.", "The magnetic order is undecided, since the lowest states are too close to rank with confidence.", "The gap depends on the order: in r²SCAN+U and on the same k-points, another state, with opposed spins and no net moment, has a gap that is 0.13 eV wider."]}, "run_times": {"this_property": ["r²SCAN+U finite-difference Γ-point phonons with their ground state (8 atoms, 105 k-points, spin-polarised): 2.3 min on 16 vCPUs (Intel Xeon).", "PBEsol single point (8 atoms, 4×4×4 k-mesh, spin-polarised): 11 s on 4 vCPUs (Intel Xeon).", "Together these used 37 vCPU-minutes."]}}